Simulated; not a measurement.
{"formula": "Re2OF8", "space_group": "C2/m", "property": "effective masses", "method": {"name": "r²SCAN+rVV10 without spin–orbit coupling or phonons, as the bare bands' conductivity masses, averaged over each edge's carriers at 300 K", "program": "The DFT code and BoltzTraP2 26.3.1"}, "notes": ["A carrier's mass is the harmonic mean over directions.", "The distance to the next band is the least at one k-point, among the states within 0.1 eV of the edge.", "Spin–orbit coupling on its heavy atoms can change the masses markedly.", "Values are capped at 50 mₑ. A heavier mass is only rough, and the interpolation's noise can make it far too light.", "Coordinates of k are in the reciprocal axes of the conventional cell."], "caution": "Some of these results are doubtful; see the notes after them.", "structure": {"cell": {"a": 6.284, "b": 8.655, "c": 5.677, "beta": 94.52}, "sites": [["Re", "4i", 0.0948, 0, 0.7007], ["O", "2a", 0, 0, 0], ["F", "4i", 0.2243, 0, 0.3841], ["F", "4i", 0.3798, 0, 0.7964], ["F", "8j", 0.1059, 0.2142, 0.7037]], "relaxed_in": "r²SCAN+rVV10", "starting_structure": "a calculated one from the Alexandria database"}, "values": {"electron_mass_mₑ": 16, "electron_masses_by_direction_mₑ": {"along b": 9.1, "at 13° from a": 19, "at 13° from the normal to the ab plane": 45}, "electron_density_of_states_mass_mₑ": 17, "effective_density_of_conduction_states_at_300_K_per_cm3": 1.7e+21, "conduction_bottom_at": "Γ", "distance_to_the_next_conduction_band_eV": 0.63, "hole_mass_mₑ": 2.6, "hole_masses_by_direction_mₑ": {"along c": 0.86, "along b": "over 50", "normal to the bc plane": "over 50"}, "hole_density_of_states_mass_mₑ": 12, "effective_density_of_valence_states_at_300_K_per_cm3": 9.8e+20, "valence_top_at": "zone-boundary point k = (0, 1, 0)", "distance_to_the_next_valence_band_eV": 1.78}, "ground_state": {"method": "r²SCAN+rVV10", "program": "dft", "energy_above_hull_meV_per_atom": 90, "magnetic_order": "none"}, "notes_on_the_results": {"notes": ["Holes, whose edge lies at the zone-boundary point k = (0, 1, 0): 0.86 mₑ along c, 170 along b and 240 normal to the bc plane, with a harmonic mean of 2.57. Their density-of-states mass, with all bands and valleys, is 11.5 mₑ. At the edge's own wavevector, the next band lies 2.36 eV lower. Among the states within 0.1 eV of the edge, that vertical distance falls to about 1.78 eV.", "HSE06 puts the valence top at Γ, so the holes' masses may differ from these.", "The gap of these bands, 0.37 eV, is well under HSE06's with spin–orbit coupling, 0.97, so their edges may be other states than the real ones, or have other shapes.", "The remaining notes are on the crystal's structure and ground state.", "In r²SCAN+rVV10, a gap as narrow as this crystal's is often half the real one, or less."], "on_the_method": {"known_error": "We have no test on bands as narrow as its electrons', whose masses depend strongly on the functional, and whose real carriers often hop as small polarons."}}, "run_times": {"this_property": ["r²SCAN+rVV10 single point with band energies, 5 runs (11 atoms, 150 k-points): from 7 s (bands at 102 k-points) to 17 s (bands at 320 k-points) on 16 vCPUs (Intel Xeon), summing to 50 s.", "BoltzTraP2, band interpolation and Boltzmann transport (11 atoms, 2 bands, 626 irreducible k-points): 5 s on 4 vCPUs (Intel Xeon).", "Together these used 14 vCPU-minutes."]}}